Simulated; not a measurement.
{"formula": "In", "space_group": "Fm-3m", "property": "relaxed structure and ground state", "method": {"name": "r²SCAN+D4", "program": "dft", "in_general": "The crystal is relaxed with density functional theory in a plane-wave PAW code, using r²SCAN+D4, with spin. That is r²SCAN, a meta-GGA functional, with the D4 correction for dispersion forces. DFT starts from a learned potential's guess (PET-MAD or PET-OMat) where that lies near the starting structure, and from the starting structure too where the guess goes far. A few collinear magnetic orders are tried wherever a moment survives, and the relaxation keeps the starting symmetry unless such an order lowers it. All this is at 0 K, for perfectly ordered crystals, without zero-point energy, spin–orbit coupling or a Hubbard U. D4 adds an attraction between pairs of atoms, whose strength goes by their elements, their numbers of neighbours and their estimated charges, and a term for triples. For many elements the pairs' strength can change abruptly with the number of neighbours, which put steps of up to 40 meV per atom in the energies of their measured crystals as we scaled the cells. Such steps turned up with Be, Na, Mg, K, Ca, Cr, Mn, Fe, Co, Ni, Rb, Sr, Tc, Ru, Pd, In, Sn, Cs, Ba, Eu, Re, Os, Tl and Pb, though seldom with some of them. Smaller ones, of up to about 7 meV per atom, also turned up with some of the other elements, most often Mo and W."}, "notes": ["The dispersion term of r²SCAN+D4 can change abruptly with an atom's number of neighbours. As we scaled measured crystals' cells, this put steps of up to 8 meV per atom in the energies of some with In. We didn't check this crystal or its elements' references for such a step. One could make its cell and energy wrong."], "values": {"volume_Å3_per_atom": 25.85, "density_g_per_cm3": 7.38, "formation_energy_eV_per_atom": 0.0, "band_gap_eV": 0.0, "magnetic_order": "none"}, "structure": {"cell": {"a": 4.693}, "sites": [["In", "4a", 0, 0, 0]], "relaxed_in": "r²SCAN+D4", "starting_structure": "a measured one from the Crystallography Open Database", "before_relaxation": {"space_group": "I4/mmm", "cell": {"a": 3.251, "c": 4.947}, "sites": [["In", "2a", 0, 0, 0]]}}, "measured": ["Measured at an unlisted temperature, in space group I4/mmm: a = 3.251 Å and c = 4.947 Å (Moshopoulou et al., Acta Crystallographica B, 2006; COD 2100456). The relaxed volume is 1.2% smaller. The relaxed crystal is more symmetric than the measured one: its cell's shape differs by strains of up to 4.9%."], "notes_on_the_results": {"notes": ["Relaxed In: space group Fm-3m, 1 atom in the primitive cell, 25.85 Å³ per atom, 7.38 g/cm³", "The crystal began in space group I4/mmm with 1 atom in the primitive cell, and ended within 0.03 Å of this higher symmetry.", "Neighbours: In has 12 In at 3.32 Å [cuboctahedron].", "Formation energy: 0.000 eV per atom, from fcc In (space group Fm-3m, not its usual form).", "Magnetism: no moments survive from a start with parallel spins.", "Band gap (r²SCAN+D4): none, so it is a metal. The density of states at the Fermi level, averaged over about 0.1 eV, is 0.43 per eV per atom."]}, "run_times": {"this_calculation": ["r²SCAN+D4 single point (1 atom, 7×7×7 k-mesh, spin-polarised): 3 s on 4 vCPUs (Intel Xeon).", "r²SCAN+D4 relaxation, 3 runs (1 atom): from 14 s (15×15×15 k-mesh, 6 steps) to 2.5 min (20×20×20 k-mesh, 14 steps) on 4 vCPUs (Intel Xeon), summing to 3.5 min.", "r²SCAN+D4 single point with band energies (1 atom, 12×12×12 k-mesh, bands at 641 k-points): 5 s on 4 vCPUs (Intel Xeon).", "Together these used 15 vCPU-minutes."]}}